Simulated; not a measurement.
{"material": "amorphous Ga₀.₇Zr₀.₃O₁.₆₅ on GaN", "family": "amorphous insulators on GaN and silicon carbide", "design": {"channel": "GaN", "host": "Ga", "guest": "Zr", "share": 0.3, "nitrogen": 0}, "what": "one cell of amorphous Ga₀.₇Zr₀.₃O₁.₆₅", "formula": "Ga30Zr13O71", "method": "Quenched from the melt with the learned potential PET-MAD, which also gave the vibrations, and relaxed with its cell in r²SCAN (our DFT code). The gap with vibrations is from one snapshot, so its difference from the gap at rest is noisy. A gap is at Γ. It passes over one filled level for every 20 anions, and up to as many empty ones that are spread over fewer than ten atoms. The optical permittivity is from r²SCAN in VASP.", "check_against_measurements": {"summary": "Barriers for holes were compared with 18 photoemission values from three groups, mostly of simple oxides on GaN. A change of insulator within one group's values was 0.63 eV off, against 1.03 eV for predicting no change, but among the metal oxides alone it was hardly better than predicting no change. Barriers for electrons failed the same check (1.6 eV off, no better than no change), and oxynitrides, the interface's own dipole and the other properties are unchecked.", "properties": {"barrier for holes": {"bar": "missed, with an error in a change of 0.63 eV, where 0.5 was allowed and predicting no change gives 1.03", "least_change_taken_as_resolved": "0.65 eV"}}, "failed": {"barrier for electrons": "an error in a change of 1.63 eV, against a bar of 0.50 and 1.60 for predicting no change"}}, "known_limit": "Against 12 measured cases on GaN and SiC, ten of this method's conduction edges were within about 0.8 eV, as often high as low. MgO's was about 3 eV too low, and that of an oxide of Al and Ti 1.5 eV too high. So a change in the barrier for electrons between insulators was no better than predicting none.", "caveats": ["By our own rule, a cell is partly crystallised if its cations' strongest Bragg peak is over half a perfect crystal's. Glassy ones have 0.15 to 0.4 of it, and some lie between.", "The hybrid's gaps of these glasses can miss those of real films by about 2 eV either way. Silica's is 9.9 eV against a measured 8.9 (Afanas'ev and Stesmans, 2000), and MgO's barriers on GaN are 2.3 eV for holes and 0.1 for electrons, against a measured 1.2 and 2.8 (Supardan and colleagues, 2019)."], "quench_ps": 15.0, "partly_crystallised": false, "density_g_cm3": 5.057, "optical_permittivity_zz": 3.728, "gap_ev": {"r2scan": 3.526, "hse06": 4.636, "dielectric_dependent_pbe0": 5.558, "dielectric_dependent_pbe0_with_vibrations": 5.174}, "cations": {"Ga": {"anions_around": 4.367, "median_bond_angstrom": 1.872}, "Zr": {"anions_around": 6.462, "median_bond_angstrom": 2.139}}, "largest_force_left_ev_angstrom": 0.055, "structure_from_learned_potential": {"lattice_angstrom": [[11.34, 0.0, 0.0], [0.0, 11.34, 0.0], [0.0, 0.0, 11.34]], "sites_fractional": [["O", 0.9044, 0.8963, 0.1725], ["O", 0.5072, 0.4833, 0.9934], ["Zr", 0.8368, 0.2789, 0.0444], ["Ga", 0.2737, 0.1428, 0.9132], ["Ga", 0.6811, 0.4685, 0.2419], ["O", 0.1425, 0.2458, 0.606], ["O", 0.684, 0.4658, 0.6229], ["Ga", 0.1632, 0.6353, 0.4672], ["Ga", 0.4003, 0.5429, 0.6168], ["O", 0.7268, 0.5938, 0.3337], ["Ga", 0.3995, 0.4212, 0.1], ["O", 0.3174, 0.7967, 0.0442], ["O", 0.8277, 0.6243, 0.5687], ["Ga", 0.7372, 0.7583, 0.3111], ["Ga", 0.0969, 0.4015, 0.627], ["Ga", 0.4687, 0.0986, 0.502], ["Zr", 0.183, 0.841, 0.9091], ["O", 0.5528, 0.1458, 0.3066], ["Ga", 0.9004, 0.2558, 0.7455], ["O", 0.9944, 0.8024, 0.9407], ["O", 0.8603, 0.8695, 0.6573], ["O", 0.1093, 0.4806, 0.4846], ["Zr", 0.3982, 0.6026, 0.3376], ["Ga", 0.4798, 0.1331, 0.1414], ["O", 0.3145, 0.6427, 0.5223], ["O", 0.6676, 0.8923, 0.246], ["O", 0.5548, 0.8493, 0.6742], ["Ga", 0.8038, 0.0486, 0.6566], ["O", 0.4009, 0.5486, 0.7868], ["Ga", 0.1264, 0.3444, 0.0607], ["O", 0.0517, 0.4884, 0.0176], ["O", 0.6771, 0.2559, 0.9544], ["Zr", 0.5693, 0.1298, 0.8779], ["O", 0.2793, 0.9173, 0.5915], ["O", 0.9797, 0.6191, 0.7734], ["Zr", 0.7646, 0.9957, 0.11], ["Ga", 0.922, 0.7626, 0.0801], ["O", 0.1643, 0.4595, 0.7625], ["O", 0.0476, 0.7195, 0.1774], ["O", 0.5678, 0.7149, 0.9356], ["O", 0.1708, 0.4232, 0.2019], ["O", 0.8935, 0.0936, 0.0197], ["O", 0.1933, 0.6501, 0.9459], ["Ga", 0.6078, 0.3954, 0.9071], ["Zr", 0.651, 0.8609, 0.8363], ["O", 0.3367, 0.7764, 0.818], ["O", 0.4339, 0.0991, 0.6648], ["O", 0.153, 0.954, 0.0527], ["O", 0.355, 0.3884, 0.6345], ["O", 0.0869, 0.8476, 0.7444], ["Zr", 0.8266, 0.534, 0.7224], ["Ga", 0.6262, 0.3149, 0.6458], ["O", 0.6123, 0.0759, 0.0611], ["O", 0.2879, 0.2428, 0.7897], ["Zr", 0.3987, 0.656, 0.9465], ["O", 0.7254, 0.501, 0.8721], ["O", 0.4073, 0.9931, 0.193], ["O", 0.8927, 0.1852, 0.4339], ["O", 0.4205, 0.2824, 0.1863], ["Ga", 0.0882, 0.5496, 0.8716], ["Ga", 0.2758, 0.9038, 0.1567], ["O", 0.4966, 0.9513, 0.4449], ["Ga", 0.5073, 0.9044, 0.287], ["O", 0.2031, 0.8722, 0.2933], ["O", 0.2603, 0.9964, 0.8437], ["O", 0.5072, 0.9602, 0.8724], ["O", 0.2162, 0.625, 0.3131], ["O", 0.8812, 0.8047, 0.3748], ["O", 0.1497, 0.1886, 0.0095], ["O", 0.5397, 0.3054, 0.785], ["O", 0.2798, 0.396, 0.9816], ["O", 0.9177, 0.3109, 0.8928], ["Ga", 0.0363, 0.1518, 0.5187], ["Ga", 0.1249, 0.8909, 0.5918], ["Ga", 0.6743, 0.5857, 0.4955], ["Zr", 0.3865, 0.9224, 0.7257], ["O", 0.0521, 0.9905, 0.4809], ["O", 0.3531, 0.2016, 0.461], ["Ga", 0.6203, 0.8913, 0.5341], ["Zr", 0.0347, 0.8941, 0.3076], ["O", 0.5132, 0.5498, 0.4905], ["Ga", 0.9358, 0.7849, 0.7887], ["O", 0.7929, 0.6677, 0.0959], ["Ga", 0.89, 0.7685, 0.53], ["O", 0.6737, 0.3495, 0.3578], ["O", 0.5149, 0.4786, 0.2535], ["O", 0.4204, 0.161, 0.9811], ["Ga", 0.3108, 0.2291, 0.6244], ["Zr", 0.1653, 0.5959, 0.1347], ["O", 0.9534, 0.1183, 0.6705], ["Ga", 0.7154, 0.6424, 0.9597], ["O", 0.0411, 0.0621, 0.2377], ["O", 0.9881, 0.2845, 0.1457], ["O", 0.7528, 0.416, 0.114], ["O", 0.4653, 0.7513, 0.2916], ["O", 0.7964, 0.1596, 0.2229], ["O", 0.0625, 0.7556, 0.5085], ["O", 0.938, 0.3982, 0.6678], ["Ga", 0.9702, 0.2019, 0.2849], ["O", 0.7159, 0.0255, 0.5186], ["O", 0.0972, 0.2478, 0.3803], ["O", 0.7543, 0.2232, 0.68], ["Ga", 0.3161, 0.4027, 0.8109], ["Ga", 0.1787, 0.3828, 0.3613], ["Ga", 0.0462, 0.0763, 0.0734], ["O", 0.7501, 0.8815, 0.9804], ["O", 0.6716, 0.7576, 0.4681], ["O", 0.5747, 0.2347, 0.5133], ["Zr", 0.7181, 0.1779, 0.3853], ["O", 0.7076, 0.0272, 0.789], ["O", 0.3496, 0.5808, 0.1268], ["O", 0.7772, 0.7117, 0.8138], ["O", 0.3339, 0.4217, 0.3796], ["Zr", 0.4784, 0.3191, 0.3598]]}, "structure_after_r2scan": {"lattice_angstrom": [[11.458, 0.13, 0.156], [0.13, 11.441, 0.031], [0.156, 0.031, 11.059]], "sites_fractional": [["O", 0.9076, 0.9027, 0.1673], ["O", 0.5034, 0.4828, 0.9916], ["Zr", 0.8312, 0.2778, 0.0487], ["Ga", 0.2715, 0.1384, 0.9156], ["Ga", 0.6788, 0.4706, 0.2414], ["O", 0.1435, 0.2414, 0.6119], ["O", 0.6876, 0.4685, 0.6234], ["Ga", 0.1587, 0.6313, 0.4703], ["Ga", 0.3967, 0.5414, 0.6174], ["O", 0.7309, 0.588, 0.3346], ["Ga", 0.3955, 0.42, 0.0992], ["O", 0.3177, 0.7966, 0.0428], ["O", 0.8244, 0.6296, 0.5704], ["Ga", 0.7424, 0.7496, 0.298], ["Ga", 0.0971, 0.3965, 0.6327], ["Ga", 0.4736, 0.1016, 0.4878], ["Zr", 0.1851, 0.8399, 0.9057], ["O", 0.5504, 0.1448, 0.3157], ["Ga", 0.8968, 0.2554, 0.744], ["O", 0.9979, 0.7948, 0.9412], ["O", 0.8568, 0.8694, 0.6595], ["O", 0.1101, 0.4774, 0.4877], ["Zr", 0.3954, 0.6046, 0.3373], ["Ga", 0.476, 0.1307, 0.1482], ["O", 0.3079, 0.6399, 0.5236], ["O", 0.6685, 0.8877, 0.2407], ["O", 0.5621, 0.8484, 0.6726], ["Ga", 0.8038, 0.0495, 0.6558], ["O", 0.3958, 0.5482, 0.7886], ["Ga", 0.1217, 0.3457, 0.0611], ["O", 0.0518, 0.492, 0.0181], ["O", 0.6746, 0.2523, 0.961], ["Zr", 0.5659, 0.1293, 0.8817], ["O", 0.2806, 0.9127, 0.588], ["O", 0.9833, 0.6199, 0.7647], ["Zr", 0.7633, 0.9972, 0.109], ["Ga", 0.9234, 0.7639, 0.0838], ["O", 0.1658, 0.4572, 0.7646], ["O", 0.0449, 0.7185, 0.1826], ["O", 0.5704, 0.7153, 0.9399], ["O", 0.1674, 0.4215, 0.2045], ["O", 0.8934, 0.095, 0.0157], ["O", 0.1955, 0.6511, 0.9447], ["Ga", 0.6121, 0.3944, 0.9127], ["Zr", 0.6503, 0.8609, 0.8374], ["O", 0.341, 0.7773, 0.8134], ["O", 0.4322, 0.0967, 0.657], ["O", 0.1514, 0.9506, 0.0534], ["O", 0.3591, 0.3863, 0.6354], ["O", 0.0864, 0.8484, 0.743], ["Zr", 0.8288, 0.536, 0.7235], ["Ga", 0.6284, 0.3196, 0.6458], ["O", 0.6066, 0.0712, 0.0614], ["O", 0.2909, 0.2416, 0.793], ["Zr", 0.4015, 0.6565, 0.9453], ["O", 0.7232, 0.5035, 0.8742], ["O", 0.4058, 0.9912, 0.199], ["O", 0.8971, 0.1914, 0.4311], ["O", 0.4271, 0.2848, 0.1878], ["Ga", 0.0899, 0.5567, 0.8696], ["Ga", 0.2784, 0.9031, 0.1584], ["O", 0.5001, 0.9488, 0.4457], ["Ga", 0.5098, 0.8976, 0.2856], ["O", 0.1992, 0.8709, 0.2956], ["O", 0.2608, 0.9956, 0.8404], ["O", 0.5057, 0.9594, 0.8721], ["O", 0.2144, 0.6251, 0.3131], ["O", 0.8791, 0.8036, 0.3697], ["O", 0.1448, 0.1883, 0.0125], ["O", 0.5428, 0.3055, 0.7898], ["O", 0.2776, 0.3926, 0.9852], ["O", 0.9134, 0.3092, 0.8941], ["Ga", 0.04, 0.1498, 0.5218], ["Ga", 0.1284, 0.8882, 0.5866], ["Ga", 0.6717, 0.59, 0.4977], ["Zr", 0.391, 0.9236, 0.7182], ["O", 0.051, 0.9901, 0.4802], ["O", 0.3561, 0.2078, 0.4576], ["Ga", 0.6279, 0.8928, 0.5287], ["Zr", 0.0324, 0.8946, 0.3057], ["O", 0.5122, 0.5538, 0.4918], ["Ga", 0.937, 0.7841, 0.7887], ["O", 0.7876, 0.6816, 0.1097], ["Ga", 0.8896, 0.7687, 0.5286], ["O", 0.6735, 0.3482, 0.353], ["O", 0.5154, 0.4822, 0.2539], ["O", 0.4135, 0.1553, 0.987], ["Ga", 0.3137, 0.2277, 0.6249], ["Zr", 0.1635, 0.5944, 0.1363], ["O", 0.9517, 0.1159, 0.6724], ["Ga", 0.7154, 0.6415, 0.9688], ["O", 0.0368, 0.0645, 0.2368], ["O", 0.9796, 0.2942, 0.1503], ["O", 0.7466, 0.4254, 0.1033], ["O", 0.4609, 0.7503, 0.2849], ["O", 0.7823, 0.1587, 0.2165], ["O", 0.0598, 0.7563, 0.507], ["O", 0.9382, 0.3973, 0.6685], ["Ga", 0.986, 0.2091, 0.2885], ["O", 0.7216, 0.0251, 0.5134], ["O", 0.1103, 0.2432, 0.3822], ["O", 0.7572, 0.2253, 0.6723], ["Ga", 0.3171, 0.4003, 0.8132], ["Ga", 0.1854, 0.3803, 0.3653], ["Ga", 0.0421, 0.0719, 0.0684], ["O", 0.7558, 0.8873, 0.9741], ["O", 0.6682, 0.7565, 0.4589], ["O", 0.5756, 0.2379, 0.5156], ["Zr", 0.7229, 0.1802, 0.3867], ["O", 0.7005, 0.0309, 0.7863], ["O", 0.3463, 0.5791, 0.1264], ["O", 0.7825, 0.7092, 0.822], ["O", 0.3354, 0.426, 0.3798], ["Zr", 0.4818, 0.3241, 0.3624]]}, "run_times": ["r²SCAN and HSE06 on the channel's crystal in our DFT code (4 atoms): 11 s on 16 vCPUs (Intel Xeon).", "melt, quench and vibrations of the glass with PET-MAD, 6 runs (114 atoms): 2,698 to 2,878 s each on 4 vCPUs (AMD EPYC).", "r²SCAN relaxation of the glass in our DFT code, 6 runs (114 atoms): 90 to 799 s each on 16 vCPUs (AMD EPYC, Intel Xeon).", "levels of the glass in our DFT code, once with HSE06 and twice with dielectric-dependent PBE0, 6 runs (114 atoms): 331 to 737 s each on 16 vCPUs (AMD EPYC, Intel Xeon).", "melt and quench of the insulator on the channel with PET-MAD, 10 runs (299 atoms): 1,353 to 1,959 s each on 16 vCPUs (AMD EPYC).", "r²SCAN relaxation of the stack in our DFT code, 10 runs (389 atoms): 362 to 1,018 s each on 16 vCPUs (Intel Xeon)."]}